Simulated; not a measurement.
{"formula": "Y6Pd2Au", "space_group": "Immm", "property": "optical response and colour of a metal", "method": {"name": "r²SCAN", "program": "dft", "known_error": "In our tests on 21 metals, its reflectance near 633 nm missed the measured one by 4 percentage points in the median, but by 19 to 28 in copper, TiN and AuAl₂, and in an earlier test by 38 in VN."}, "notes": ["The spectrum is that of independent particles, without local fields or spin–orbit coupling. The free electrons' damping isn't calculated, but taken as 0.1 eV. The transitions between bands are smeared by 0.1 eV, and their lifetimes, which would smooth peaks and dips, are left out.", "A reflectance is a flat surface's at normal incidence, and the colour is that of its mirror reflection in daylight. They and ε are means over polarisations. The film is free-standing and has that mean ε, and the sunlight is AM1.5G. The sphere is far smaller than the wavelength, and a value for a range is a mean over photon energy.", "The lowest plasmon is taken as the first energy at which ε₁ rises through zero with an ε₂ under 2, or under 5 if that zero is sharp. The strongest peak of energy loss can lie far higher. Over 8 eV ε₁ often grazes zero, so the plasmon can be many eV wide, and another zero could have counted. Its energy hasn't been tested against measurement."], "structure": {"cell": {"a": 9.441, "b": 9.743, "c": 10.127}, "sites": [["Y", "8l", 0, 0.3123, 0.2421], ["Y", "8m", 0.2005, 0, 0.1678], ["Y", "8n", 0.2818, 0.3226, 0], ["Pd", "4g", 0, 0.1577, 0], ["Pd", "4i", 0, 0, 0.3667], ["Au", "2b", 0, 0.5, 0.5], ["Au", "2d", 0.5, 0, 0.5]], "relaxed_in": "r²SCAN", "starting_structure": "a calculated one from the Alexandria database"}, "values": {"unscreened_plasma_energy_of_free_electrons_eV": 1.39, "least_unscreened_plasma_energy_over_polarisations_eV": 1.26, "polarisation_of_plasmon_and_onset": "along a", "lowest_plasmon_eV": 11.46, "interband_onset_eV": null, "reflectance_percent": {"450 nm": 54, "550 nm": 58, "633 nm": 58, "650 nm": 58}, "permittivity_at_633_nm": {"ε1": -4.6, "ε2": 20}, "interband_ε2": {"0.5 eV": 60, "0.75 eV": 48, "1 eV": 40, "1.25 eV": 34, "1.5 eV": 24, "2 eV": 19, "3 eV": 7.2, "5 eV": 6.5}, "plasmonic_quality_−ε1/ε2_at_633_nm": 0.23, "colour_CIELAB": {"L*": 80, "a*": 0, "b*": 4, "C*": 4}, "sunlight_absorbed_by_an_opaque_piece_percent": 42, "daylight_through_a_10_nm_film_percent": 28, "width_of_hyperbolic_range_eV": 0.0, "absorption_of_a_small_sphere_in_water_um2_per_um3": {"400 to 700 nm": 24, "700 to 1350 nm": 5.1}, "mean_interband_ε2_from_800_to_2500_nm": 39}, "ground_state": {"method": "r²SCAN", "program": "dft", "energy_above_hull_meV_per_atom": 44, "magnetic_order": "none"}, "notes_on_the_results": {"notes": ["The free electrons' plasma energy is 1.39 eV (1.5 along a, 1.3 along b and 1.4 along c). The plasmon is given for light polarised along a, where the crystal conducts best. That polarisation's ε₁ first rises through zero at 0.31 eV, but with an ε₂ of 87 that is too damped to count as a plasmon. The lowest zero that is sharp, or has little loss, is the plasmon at 11.46 eV.", "For light polarised along a, the ε₂ of the transitions between bands is already over 1 at 0.3 eV, the lowest energy that is looked at, so no onset is given. A clear window, in which it stays under 1 just above the plasmon, is looked for only where the plasmon lies under 5 eV.", "At 633 nm, depending on the polarisation, it reflects 59% along a, 54% along b and 61% along c, a contrast of 7 points.", "Between 0.5 and 5 eV, a small sphere of it in water absorbs with its most prominent peak at 3.12 eV, where its cross-section for each volume is 50 μm² per μm³ and ε is −1.2 + 5.6i for the polarisation that absorbs most. By 5 eV that cross-section has risen further, to 69. The sphere's plasmon needs ε₁ near −3.5 and a small ε₂.", "From 3.22 eV to 4.67 eV, ε₁ is negative for one polarisation and positive for another, and that is the widest of several such stretches. But to count as hyperbolic it has to be larger in size than ε₂ in both, and no such range is 0.05 eV wide. Within that stretch it comes nearest at 3.54 eV, where ε is 1.8 + 7.9i along a, 0.10 + 7.3i along b and −1.5 + 6.9i along c."]}, "run_times": {"this_property": ["r²SCAN single point with independent-particle optics (18 atoms, 5×5×5 k-mesh, 330 bands, k·p interpolation between the k-points): 1.7 min on 16 vCPUs (Intel Xeon)."]}}